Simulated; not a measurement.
{"formula": "Cs3Tm2YS6", "space_group": "C2/m", "property": "band gap", "method": {"name": "HSE06, without phonons or spin–orbit coupling", "program": "our DFT code", "known_error": "In our tests on six semiconductors with 4f electrons in the core, HSE06's gap was narrower than the measured one, mostly an edge of absorption, by 0.35 eV on average and by up to 0.6."}, "notes": ["HSE06's band edges were sought on its k-mesh, at points where the ground state's bands lie at or near their edges, and where its own levels pointed to a narrower gap. So a place that symmetry doesn't fix is usually taken from those bands, and is only rough.", "Real 4f levels can lie within the gap, and absorb light below it.", "Coordinates of k are in the reciprocal axes of the conventional cell.", "The remaining notes are on the crystal's structure and ground state.", "Tm is calculated as trivalent, with its 4f electrons held in the core, so their moment and levels are left out. Its PAW file is pslibrary's, regenerated with an added f projector that was set by agreement with VASP.", "Tm's empty 4f level may really lie below the conduction band, and narrow the gap."], "structure": {"cell": {"a": 6.959, "b": 12.053, "c": 8.337, "beta": 106.16}, "sites": [["Cs", "2a", 0, 0, 0], ["Cs", "4g", 0, 0.334, 0], ["Tm", "4h", 0, 0.1667, 0.5], ["Y", "2d", 0, 0.5, 0.5], ["S", "4i", 0.2231, 0, 0.6812], ["S", "8j", 0.2292, 0.3313, 0.6815]], "relaxed_in": "r²SCAN+rVV10", "starting_structure": "a calculated one from the Alexandria database"}, "values": {"band_gap_eV": 3.02, "gap_type": "indirect", "valence_top_at": "Γ", "conduction_bottom_at": "zone-boundary point k = (0, 1, 0)", "least_direct_gap_eV": 3.39, "least_direct_gap_at": "near k = (0.5, 0.39, −0.5)"}, "ground_state": {"method": "r²SCAN+rVV10", "program": "our DFT code", "energy_above_hull_meV_per_atom": 3, "band_gap_eV": 2.43, "magnetic_order_without_4f_moments": "none"}, "run_times": {"this_property": ["Our DFT code, HSE06 single point with band energies (12 atoms, 30 k-points, bands at 5 k-points): 3.2 min on 16 vCPUs (Intel Xeon)."]}}